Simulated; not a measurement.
{"formula": "Sc6P3Se2S", "space_group": "C2/m", "property": "vacancy", "of": {"defect": "P vacancy", "site": ["P", "2a", 0, 0, 0], "charge": 0}, "method": {"name": "r²SCAN supercell, relaxed in a fixed cell", "program": "dft", "known_error": "In 25 pure metals the vacancy's energy was 0.3 eV from the measured one on average and up to 1.1 eV off; no alloy or metallic compound was checked, and of magnetic compounds only two oxides, whose O vacancies were 0.3 and 0.9 eV too high."}, "notes": ["It is in a supercell of 48 atoms that repeats every 10.0 Å.", "In the compound the chemical potential of P is at most its element's, and wherever it is lower, the vacancy costs less by as much.", "An element's sites are numbered in the order in which the structure lists them."], "structure": {"cell": {"a": 16.552, "b": 3.766, "c": 7.612, "beta": 104.05}, "sites": [["Sc", "4i", 0.161, 0, 0.0975], ["Sc", "4i", 0.1684, 0, 0.569], ["Sc", "4i", 0.4945, 0, 0.7545], ["P", "2a", 0, 0, 0], ["P", "4i", 0.3326, 0, 0.6653], ["Se", "4i", 0.3337, 0, 0.1664], ["S", "2c", 0, 0, 0.5]], "relaxed_in": "r²SCAN", "starting_structure": "a calculated one from the Alexandria database"}, "values": {"formation_energy_with_its_atom_put_in_its_element_eV": 4.01, "the_same_with_no_atom_moved_eV": 4.22, "element_as": "black P (space group Cmce; measured enthalpies usually start from red P or else from white P, which lies higher)", "change_of_net_moment_muB": 0.0}, "ground_state": {"method": "r²SCAN", "program": "dft", "energy_above_hull_meV_per_atom": 13, "magnetic_order": "none"}, "notes_on_the_results": {"notes": ["Of the sites that DFT relaxed, the cheapest is P1.", "Relaxing moves the nearest atoms: 6 Sc by 0.11 Å outwards on average.", "A learned potential (PET-OMat) gave DFT its first guesses, and found no other low minimum by pushing the atoms around this vacancy. Also relaxed: P2, 0.08 eV higher (its largest move is Sc's 0.14 Å)."]}, "run_times": {"this_property": ["The learned potential PET-OMat, relaxations of a supercell with a vacancy (47 atoms, 2 defect positions): 29 s on 16 vCPUs (AMD EPYC).", "r²SCAN relaxation in a fixed cell, 3 runs (3×3×3 k-mesh, 4 steps): from 43 s (48 atoms) to 82 s (47 atoms) on 16 vCPUs (Intel Xeon), summing to 2.9 min.", "r²SCAN single point, 9 runs: from 24 s (47 atoms, 3×3×3 k-mesh) to 4.6 min (47 atoms, 180 k-points) on 16 vCPUs, summing to 18 min.", "r²SCAN single point (12 atoms, 108 k-points): 40 s on 4 vCPUs (Intel Xeon).", "Together these used 5.8 vCPU-hours.", "Its runs, timed or not, include those on the perfect crystal, but not any shared ones behind its element's energy."]}}